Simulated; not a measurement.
{"formula": "Ba2Au4In3Sb", "space_group": "P-4m2", "property": "orbital make-up of the electronic states", "method": {"name": "r²SCAN, with Löwdin's projections of the states", "program": "our DFT code", "known_error": "In our tests on 61 crystals, our DFT code and VASP agreed within 0.05 eV on a centre and 1 point on a share nine times in ten, but another choice of orbitals often changes a share by 10 to 60% of itself, and typically moves a centre by 0.1 eV, or by 0.3 for an early metal's d and 0.7 for a metal's p."}, "notes": ["Our DFT code projects the states on free atoms' orbitals, made orthogonal by Löwdin's method, and our own script averages over energy, so counts and shares are approximate.", "A shell's centre is the mean energy of the middle 80% of its filled states, over all its element's atoms, and its marks are the means around their 10% and 90% points. Its count includes its share of the bonds, so a formally empty shell has one too.", "Energies are from the Fermi level, and states are counted down to −12 eV, or −17 for Ba 5p, In 5s, In 5p, Sb 5s and Sb 5p. A shell may have gaps between its marks, so its centre is a mean and needn't be a level. Weight in a distant band can pull a mark far out, and the centre too.", "Densities of states are of both spins, and are converged to about 5%, except beside narrow peaks and in dips. Those at the Fermi level are averaged over about 0.1 eV, so beside a steep edge they take in its tail.", "The rest of the states lies in shells that aren't named, such as most elements' outer s, or in no orbital, as between the atoms. Most metals' empty p shells aren't projected on, so their neighbours' counts and shares take in part of that weight.", "The empty d shell of Ba is projected on for the shares, and not for the counts.", "The d shell of Ba is wide enough to take in part of the neighbours' states, so its weight at the Fermi level can be too high.", "These states are calculated without spin–orbit coupling, which would split Au 5d, Ba 5p, In 5p and Sb 5p."], "values": {"filled_shells": {"Ba 5p": {"electrons_per_atom": 6.0, "centre_eV": -13.96, "lower_mark_eV": -14.1, "upper_mark_eV": -13.7}, "Au 5d": {"electrons_per_atom": 9.7, "centre_eV": -4.78, "lower_mark_eV": -5.6, "upper_mark_eV": -3.8}, "In 5s": {"electrons_per_atom": 1.5, "centre_eV": -5.45, "lower_mark_eV": -7.7, "upper_mark_eV": -1.4}, "In 5p": {"electrons_per_atom": 2.4, "centre_eV": -2.78, "lower_mark_eV": -7.0, "upper_mark_eV": -0.3}, "Sb 5s": {"electrons_per_atom": 1.8, "centre_eV": -9.43, "lower_mark_eV": -10.6, "upper_mark_eV": -3.2}, "Sb 5p": {"electrons_per_atom": 3.8, "centre_eV": -3.16, "lower_mark_eV": -6.4, "upper_mark_eV": -0.8}}, "states_at_the_fermi_level_per_eV_per_atom": 0.63, "mean_states_per_eV_per_atom_in_ranges_from_the_fermi_level": {"−1.5 to 0 eV": 0.41, "−0.3 to 0 eV": 0.47, "0 to 0.3 eV": 0.59, "0 to 1.5 eV": 0.43}, "shares_at_the_fermi_level_percent": {"In 5p": 43, "Ba 5d": 25, "Au 5d": 8, "Sb 5p": 7, "In 5s": 4, "Sb 5s": 2, "the rest": 12}, "states_at_the_fermi_level_per_eV_per_atom_of_its_element": {"Ba 5d": 0.77, "Au 5d": 0.12, "In 5s": 0.086, "In 5p": 0.9, "Sb 5s": 0.14, "Sb 5p": 0.44}}, "structure": {"cell": {"a": 4.961, "c": 10.824}, "sites": [["Ba", "2g", 0, 0.5, 0.2466], ["Au", "1a", 0, 0, 0], ["Au", "1b", 0.5, 0.5, 0], ["Au", "2g", 0, 0.5, 0.6321], ["In", "1c", 0.5, 0.5, 0.5], ["In", "2g", 0, 0.5, 0.8847], ["Sb", "1d", 0, 0, 0.5]], "relaxed_in": "r²SCAN", "starting_structure": "a calculated one from the Alexandria database"}, "ground_state": {"method": "r²SCAN", "program": "our DFT code", "energy_above_hull_meV_per_atom": 89, "magnetic_order": "none"}, "notes_on_the_results": {"notes": ["Within 1.5 eV of the Fermi level the density of states, per eV and atom and averaged over about 0.1 eV, is highest (0.67) at +0.05 eV. It stays above half of that from −0.97 to +0.88 eV. Within 1.5 eV of the Fermi level it is lowest (0.32) at +0.95 eV."]}, "run_times": {"this_property": ["Our DFT code, r²SCAN single point with density of states, 2 runs (10 atoms, 196 k-points, 1,014-point k-mesh for the density of states): 39 to 40 s each on 16 vCPUs (AMD EPYC).", "Of these, the runs added for the analysis of the shells (methods run: r²SCAN) used 11 vCPU-minutes.", "Of these, the runs added for the analysis of the Fermi level (methods run: r²SCAN) used 10 vCPU-minutes.", "A calculation may also rest on runs that weren't added for it."]}}